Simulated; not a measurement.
{"formula": "Y2Pd3PtAl2", "space_group": "P3m1", "property": "relaxed structure and formation energy", "method": {"name": "r²SCAN", "program": "dft", "known_error": "On alloys and other crystals with few anions or none in our tests, it missed measured formation enthalpies by 0.05 eV per atom and volumes by 1.5% on average. Its competing phases and elements may have used any of our builds. Put on one zero, their energies agreed within 0.13 meV per atom in nine of ten, but about one magnetic run in fifty ended in another state."}, "notes": ["A learned potential took the relaxation's first steps, and DFT finished it. No distortion of lower symmetry was looked for, except any that an order of spins or orbitals brings, so the crystal may be unstable against one.", "The values with spin–orbit coupling rest on a further run, with no atom moved. All the others leave it out.", "The hull is built from a list of measured and predicted phases of these elements, in the same method. Most of those were relaxed by a learned potential and then loosely by DFT, which in a few left the potential's cell as it was.", "In our tests the cohesive energies of 22 transition metals missed by 0.4 eV per atom on average, and a compound carries its elements' errors in proportion.", "The states at the Fermi level are averaged over about 0.1 eV.", "A label such as Y1 counts that element's sites, in the structure's order.", "The formation energy is relative to hcp Y (ferromagnetic in r²SCAN, unlike the real metal; the moments lower that metal by about 40 meV per Y atom), fcc Pd (ferromagnetic in r²SCAN, unlike the real metal; the moments lower that metal by about 10 meV per Pd atom), fcc Pt and fcc Al.", "Our list of phases has no other structure of this formula, so none was compared."], "values": {"formation_energy_eV_per_atom": -1.05, "energy_above_hull_meV_per_atom": 13, "cohesive_energy_eV_per_atom": 5.23, "band_gap_eV": 0.0, "states_at_fermi_level_per_eV_per_atom": 0.53, "unenhanced_sommerfeld_coefficient_mJ_per_K2_per_mol_of_atoms": 1.24, "density_g_per_cm3": 8.28, "volume_Å3_per_atom": 18.7, "magnetic_order": "none", "formation_energy_with_spin_orbit_eV_per_atom": -1.043, "band_gap_with_spin_orbit_eV": 0.0, "states_at_fermi_level_with_spin_orbit_per_eV_per_atom": 0.52, "dimensions_of_bonding": 3, "is_polar": true, "nearest_neighbours_Å": {"Pt–Al": 2.58, "Pd–Al": 2.6, "Y–Pd": 2.93, "Y–Pt": 2.95}, "neighbours": {"Y1": "3 Pt at 2.95 Å, 5 Pd (3 at 2.98 and 2 at 3.04 Å) and 6 Al (3 at 3.34 and 3 at 3.42 Å)", "Y2": "7 Pd (3 at 2.93, 3 at 2.97 and 1 at 3.01 Å), 1 Pt at 3.00 Å and 6 Al (3 at 3.40 and 3 at 3.44 Å)", "Pd1": "3 Al at 2.64 Å, 3 Pt at 2.90 Å, 4 Y (3 at 2.93 and 1 at 3.04 Å) and 1 Pd at 3.12 Å", "Pd2": "3 Al at 2.60 Å, 4 Pd (3 at 2.87 and 1 at 3.12 Å) and 4 Y (3 at 2.97 and 1 at 3.04 Å)", "Pd3": "3 Al at 2.60 Å, 3 Pd at 2.87 Å, 4 Y (3 at 2.98 and 1 at 3.01 Å) and 1 Pt at 3.19 Å", "Pt": "3 Al at 2.58 Å, 4 Pd (3 at 2.90 and 1 at 3.19 Å) and 4 Y (3 at 2.95 and 1 at 3.00 Å)", "Al1": "3 Pt at 2.58 Å, 3 Pd at 2.64 Å and 6 Y (3 at 3.34 and 3 at 3.44 Å) [distorted icosahedron]", "Al2": "6 Pd at 2.60 Å and 6 Y (3 at 3.40 and 3 at 3.42 Å) [distorted icosahedron]"}, "lowest_mixture_of_other_formulas": [{"formula": "YPd5Al2", "space_group": "I4/mmm", "share_of_atoms": 0.364, "formation_energy_eV_per_atom": -0.957, "structure_is_from": "the Materials Project"}, {"formula": "YPd2Al", "space_group": "P6_3/mmc", "share_of_atoms": 0.273, "formation_energy_eV_per_atom": -0.962, "structure_is_from": "the Materials Project"}, {"formula": "YPtAl", "space_group": "Pnma", "share_of_atoms": 0.273, "formation_energy_eV_per_atom": -1.241, "structure_is_from": "the Materials Project"}, {"formula": "Y4PdPt3", "space_group": "Pm", "share_of_atoms": 0.091, "formation_energy_eV_per_atom": -1.251, "structure_is_from": "OQMD"}], "energy_above_that_mixture_meV_per_atom": 13}, "structure": {"cell": {"a": 4.334, "c": 9.199}, "sites": [["Y", "1a", 0, 0, 0], ["Y", "1b", "1/3", "2/3", 0.4964], ["Pd", "1a", 0, 0, 0.3301], ["Pd", "1a", 0, 0, 0.6697], ["Pd", "1b", "1/3", "2/3", 0.8234], ["Pt", "1b", "1/3", "2/3", 0.1706], ["Al", "1c", "2/3", "1/3", 0.2402], ["Al", "1c", "2/3", "1/3", 0.7462]], "relaxed_in": "r²SCAN", "before_relaxation": {"source": "a calculated one from the Open Quantum Materials Database", "space_group": "P3m1", "cell": {"a": 4.357, "c": 9.22}, "sites": [["Y", "1a", 0, 0, 0], ["Y", "1b", "1/3", "2/3", 0.4946], ["Pd", "1a", 0, 0, 0.3303], ["Pd", "1a", 0, 0, 0.6661], ["Pd", "1b", "1/3", "2/3", 0.8239], ["Pt", "1b", "1/3", "2/3", 0.1669], ["Al", "1c", "2/3", "1/3", 0.24], ["Al", "1c", "2/3", "1/3", 0.7447]]}}, "notes_on_the_results": {"notes": ["No lower state came from starting with parallel or opposed spins."]}, "run_times": {"relaxation_and_ground_state": ["The learned potential PET-MAD, first guess at the structure, which DFT may not use (8 atoms): 18 s on 4 vCPUs (AMD EPYC).", "r²SCAN single point, 10 runs: from 9 s (8 atoms, 243 k-points, light settings) to 33 s (16 atoms, 128 k-points, spin-polarised, light settings) on 4 vCPUs (AMD EPYC), summing to 2.9 min.", "r²SCAN single point, 2 runs (16 atoms, 128 k-points, spin-polarised, light settings): 19 to 21 s each on 16 vCPUs (AMD EPYC).", "r²SCAN relaxation (8 atoms, 300 k-points, 4 steps): 8 s on 16 vCPUs (AMD EPYC).", "r²SCAN single point with band energies (8 atoms, 405 k-points, bands at 191 k-points): 13 s on 16 vCPUs (AMD EPYC).", "r²SCAN single point with density of states (8 atoms, 196 k-points, 1,568-point k-mesh for the density of states): 22 s on 4 vCPUs (AMD EPYC).", "r²SCAN+SOC single point with density of states (8 atoms, 196 k-points, 1,568-point k-mesh for the density of states): 24 s on 16 vCPUs (AMD EPYC).", "Together these used 37 vCPU-minutes."]}}